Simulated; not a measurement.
{"title": "Cl* → Cl(g), at a surface Ga atom on otherwise H-covered GaN(0001)-2×2 with N adatoms", "sort": "desorption of a radical", "process": "epitaxy on GaN from the vapour, or its doping, pretreatment or contamination", "equation": "Cl* → Cl(g)", "surface": "H-covered GaN(0001)-2×2 with N adatoms: the face that ends in Ga, with one adatom over a hollow and one rest atom in each 2×2 unit. Each dangling bond bears H, except at the reacting site. The site is an adatom and the nearest rest atom (N and Ga), of which the first bears H and the second Cl. The step takes place at the second of those two atoms. In the equation, * marks a group on the surface.", "series": [{"series": "desorption of a radical, as the reaction changes (crystal: GaN; face: (0001)-2×2 with N adatoms; cover of the other sites: H; other atom's group: H)", "what_changes": "the reaction", "here": "Cl* → Cl(g), at a surface Ga atom"}, {"series": "desorption of a radical, as the face changes (reaction: Cl* → Cl(g); crystal: GaN; cover of the other sites: H; other atom's group: H)", "what_changes": "the face", "here": "(0001)-2×2 with N adatoms, at a surface Ga atom"}, {"series": "desorption of a radical, as the crystal changes (reaction: Cl* → Cl(g); face: (0001)-2×2 with N adatoms; cover of the other sites: H; other atom's group: H)", "what_changes": "the crystal", "here": "GaN, at a surface Ga atom"}], "method": {"slab": "The slab has 8 atomic layers, and was built at the bulk's r²SCAN+rVV10 lattice constants. Its lowest two layers are held, as is the underside's ending of H on three dangling bonds in four and BF₃ on the fourth. The top's reconstruction and cover were chosen, and weren't tested against others. For this record DFT relaxed all but the 45 held atoms of the slab's 126 (Ga₄₈B₃N₅₁H₁₄ClF₉), in a periodic cell of 11.01 by 11.01 Å at 120° (1.05 nm²) that is 25 Å high.", "dft": "Plane-wave PAW DFT in our DFT code, with a cutoff of 570 eV (around which the plane waves fade out), a 2×2 mesh of k-points shifted from Γ by 0.5 and 0.5 of a step, Gaussian smearing of 0.02 eV and a dipole correction. Each gas is one molecule in a box, at the same cutoff. Structures were converged on r²SCAN+rVV10's own forces, to 0.03 eV/Å unless a doubt says otherwise, by our optimiser, in which a learned potential only chooses the next point. Each energy is then a single point with a search for lower electronic states, magnetic ones included. The values in HSE06-D3(BJ), rev-vdW-DF2, RPBE and ωB97M-V are such single points on r²SCAN+rVV10's structures, and not those methods' own minima or saddles. RPBE has no dispersion term, so can put a state that dispersion binds, as it does a large adsorbed molecule, far too high.", "search": "Where a state's sites or forms were searched, that was done with the potential PET-MAD (PET-MAD-S 1.6, learned from r²SCAN without spin), with D3(BJ) added. DFT relaxed the lowest few, and its lowest is given, passing over any that were seen to have split or swapped atoms. A lower form may exist.", "warnings": "The optimiser's points go through the program's interface for dynamics, which can warn of a trajectory's energy whenever the search jumps to an unrelated structure. A real change of electronic state at a given structure shows against its single point, and is then listed as a doubt."}, "known_errors": ["Too few measurements were found to check this sort of step. Against the measured barrier to methyl's desorption from GaAs(001), whose face and coverage needn't be ours, r²SCAN+rVV10 was 0.37 eV too low (19% of its size). On the same structures the error was 0.26 eV (13%) in HSE06-D3(BJ), 0.36 eV (18%) in rev-vdW-DF2, 0.74 eV (38%) in RPBE.", "On our structures, mostly of non-metals, VASP's single points repeated 133 of r²SCAN+rVV10's barriers to 0.008 eV on average (1% of their mean size), and 159 reaction energies to 0.012 eV (1%). A finer k-mesh moved such values by under 0.01 eV on average (under 1%), and by 0.17 eV at most.", "Energies are electronic ones, extrapolated to no smearing, with no zero-point, thermal or entropy terms and no spin–orbit coupling. They hold for this slab and coverage, and the slab's size wasn't varied for this case."], "values": [{"quantity": "desorption energy", "definition": "The energy that it takes to break the Ga–Cl bond and carry the radical to the gas, with the surface relaxed before and after. No path between the two was calculated.", "eV": {"r²SCAN+rVV10": 5.02, "HSE06-D3(BJ)": 5.11, "rev-vdW-DF2": 4.82, "RPBE": 4.38}, "agreement": "The slab's 3 methods with dispersion agree on the sign, and span 0.29 eV, or 6% of r²SCAN+rVV10's value. RPBE, without dispersion, has the same sign as r²SCAN+rVV10."}], "states": {"about": "All of these are r²SCAN+rVV10's, unless a key names another method. An atom's number is its place in the cell, and a bonded neighbour is any atom within about 1.3 times the sum of the covalent radii, which at a saddle can be a mere contact. Atoms' moments are Hirshfeld's. A slab's gap and edges are those of the whole thin slab at its k-points, surface states and underside included, so they aren't the material's own. Those points omit Γ, so they can overstate even the slab's gap, and serve only to compare states. The dipole is the whole cell's, and is positive where its positive end is on top.", "each": [{"state": "the surface before", "formula": "Ga₄₈B₃N₅₁H₁₄ClF₉", "forms_relaxed_by_dft": 2, "bonded_neighbours_Å": {"Ga3": "N17 1.90, N13 1.90, N15 1.90, Cl126 2.23", "Cl126": "Ga3 2.23"}, "bader_charges_e": {"Ga3": 1.68, "Cl126": -0.69}, "gap_eV": {"r²SCAN+rVV10": 2.73, "HSE06-D3(BJ)": 3.57}, "band_edges_from_the_vacuum_eV": {"r²SCAN+rVV10": {"highest_filled": -5.92, "lowest_empty": -3.19}, "HSE06-D3(BJ)": {"highest_filled": -6.4, "lowest_empty": -2.83}}, "dipole_e_Å": 1.36, "positions_Å": "Ga3 0.92 1.59 16.28; N13 1.82 0.03 15.67; N15 -0.89 1.59 15.67; N17 1.82 3.15 15.67; Cl126 0.91 1.58 18.51"}, {"state": "the surface after", "formula": "Ga₄₈B₃N₅₁H₁₄F₉", "forms_relaxed_by_dft": 2, "bonded_neighbours_Å": {"Ga3": "N17 1.94, N13 1.94, N15 1.94"}, "bader_charges_e": {"Ga3": 1.11}, "moments_muB": {"cell": 1.0, "Ga3": 0.5}, "gap_eV": {"r²SCAN+rVV10": 0.89, "HSE06-D3(BJ)": 1.35}, "band_edges_from_the_vacuum_eV": {"r²SCAN+rVV10": {"highest_filled": -3.92, "lowest_empty": -3.04}, "HSE06-D3(BJ)": {"highest_filled": -4.05, "lowest_empty": -2.7}}, "dipole_e_Å": 1.58, "positions_Å": "Ga3 0.92 1.59 16.39; N13 1.82 0.03 15.67; N15 -0.88 1.59 15.67; N17 1.82 3.15 15.68"}, {"state": "Cl in the gas", "formula": "Cl", "bonded_neighbours_Å": {"Cl1": "none"}, "bader_charges_e": {"Cl1": 0.0}, "moments_muB": {"molecule": 1.0, "Cl1": 1.0}}]}, "run_times": ["relaxations with the learned potential PET-MAD and D3(BJ), 2 runs (125 to 126 atoms): 59 to 65 s each on 8 vCPUs (AMD EPYC).", "r²SCAN+rVV10 relaxation in our DFT code, with the learned potential PET-MAD choosing the steps, 4 runs (125 to 126 atoms): 115 to 1,073 s each on 16 vCPUs (AMD EPYC, Intel Xeon).", "r²SCAN+rVV10 single point in our DFT code, with a search for lower electronic states, 4 runs (125 to 126 atoms): 220 to 1,384 s each on 16 vCPUs (AMD EPYC, Intel Xeon).", "rev-vdW-DF2 single point in our DFT code, with a search for lower electronic states, 2 runs (125 to 126 atoms): 256 to 624 s each on 16 vCPUs (AMD EPYC 9755).", "RPBE single point in our DFT code, with a search for lower electronic states, 2 runs (125 to 126 atoms): 255 to 328 s each on 16 vCPUs (AMD EPYC, Intel Xeon).", "HSE06-D3(BJ) single point in our DFT code, with a search for lower electronic states (126 atoms): 945 s on 16 vCPUs (Intel Xeon).", "ωB97M-V single point in our DFT code, with a search for lower electronic states (126 atoms): 5,139 s on 16 vCPUs (AMD EPYC 9755).", "HSE06-D3(BJ) single point in our DFT code, with a search for lower electronic states (125 atoms): 775 s on 32 vCPUs (AMD EPYC 9755).", "r²SCAN+rVV10 relaxation of a molecule in our DFT code, with the learned potential PET-MAD choosing the steps (1 atoms): 111 s on 8 vCPUs (AMD EPYC).", "r²SCAN+rVV10 single point of a molecule in our DFT code, with a search for lower electronic states (1 atoms): 141 s on 8 vCPUs (AMD EPYC).", "rev-vdW-DF2 single point of a molecule in our DFT code, with a search for lower electronic states (1 atoms): 153 s on 8 vCPUs (AMD EPYC).", "RPBE single point of a molecule in our DFT code, with a search for lower electronic states (1 atoms): 48 s on 8 vCPUs (AMD EPYC).", "HSE06-D3(BJ) single point of a molecule in our DFT code, with a search for lower electronic states (1 atoms): 50 s on 8 vCPUs (AMD EPYC).", "ωB97M-V single point of a molecule in our DFT code, with a search for lower electronic states (1 atoms): 233 s on 8 vCPUs (AMD EPYC)."]}